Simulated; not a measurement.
{"formula": "K2CaI4", "space_group": "Pbam", "property": "relaxed structure and formation energy", "method": {"name": "r²SCAN+rVV10", "program": "our DFT code"}, "notes": ["A learned potential took the relaxation's first steps, and DFT finished it. No distortion of lower symmetry was looked for, except any that an order of spins or orbitals brings, so the crystal may be unstable against one.", "The values with spin–orbit coupling rest on a further run, with no atom moved. All the others leave it out. In our tests on six compounds, our DFT code and VASP differed by 0.01 eV per atom on average in the coupling's effect on the formation energy.", "The hull is built from a list of measured and predicted phases of these elements, in the same method. Most of those were relaxed by a learned potential and then loosely by DFT, which in a few left the potential's cell as it was.", "A label such as I1 counts that element's sites, in the structure's order.", "The formation energy is relative to bcc K, fcc Ca and solid I₂.", "Our list of phases has no other structure of this formula, so none was compared.", "The gap of a halide in r²SCAN+rVV10 is typically 25 to 35% too narrow, by our tests.", "With spin–orbit coupling a gap in r²SCAN+rVV10 is usually too narrow, so it needn't be nearer the real one than the gap without."], "values": {"formation_energy_eV_per_atom": -1.762, "energy_above_hull_meV_per_atom": 6, "cohesive_energy_eV_per_atom": 3.17, "band_gap_eV": 4.29, "gap_is_direct": true, "least_direct_gap_eV": 4.29, "density_g_per_cm3": 3.55, "volume_Å3_per_atom": 41.88, "magnetic_order": "none", "formation_energy_with_spin_orbit_eV_per_atom": -1.746, "band_gap_with_spin_orbit_eV": 4.03, "least_direct_gap_with_spin_orbit_eV": 4.03, "dimensions_of_bonding": 3, "is_polar": false, "nearest_neighbours_Å": {"Ca–I": 3.08, "K–I": 3.45}, "neighbours": {"K": "7 I (4 at 3.45, 2 at 3.61 and 1 at 4.05 Å)", "Ca": "6 I (2 at 3.08 and 4 at 3.19 Å) [CaI₆ octahedron, angles 84 to 96°]", "I1": "2 Ca at 3.19 Å (96° apart) and 3 K (2 at 3.61 and 1 at 4.05 Å)", "I2": "1 Ca at 3.08 Å and 4 K at 3.45 Å"}, "lowest_mixture_of_other_formulas": [{"formula": "KCaI3", "space_group": "Cmcm", "share_of_atoms": 0.714, "formation_energy_eV_per_atom": -1.798, "structure_is_from": "the Materials Project"}, {"formula": "KI", "space_group": "Fm-3m", "share_of_atoms": 0.286, "formation_energy_eV_per_atom": -1.693, "structure_is_from": "the Materials Project"}], "energy_above_that_mixture_meV_per_atom": 6}, "structure": {"cell": {"a": 8.694, "b": 14.222, "c": 4.742}, "sites": [["K", "4g", 0.0893, 0.3211, 0], ["Ca", "2b", 0, 0, 0.5], ["I", "4g", 0.2319, 0.0502, 0], ["I", "4h", 0.1248, 0.7973, 0.5]], "relaxed_in": "r²SCAN+rVV10", "before_relaxation": {"source": "a calculated one from the Alexandria database", "space_group": "Pbam", "cell": {"a": 8.825, "b": 14.707, "c": 4.822}, "sites": [["K", "4g", 0.0866, 0.3203, 0], ["Ca", "2b", 0, 0, 0.5], ["I", "4g", 0.2296, 0.0471, 0], ["I", "4h", 0.1248, 0.8015, 0.5]]}}, "notes_on_the_results": {"notes": ["Through its 6 I, Ca shares edges with 2 Ca. That count leaves out K.", "The relaxed crystal is itself among the listed phases, one from Alexandria.", "No moments survive from a start with parallel spins.", "The band gap is direct, at Γ."], "on_the_method": {"known_error": "On compounds with a large volume per atom in our tests, it missed measured formation enthalpies by 0.06 eV per atom and volumes by 1.7% on average. Its competing phases and elements may have used any of our builds. Put on one zero, their energies agreed within 0.13 meV per atom in nine of ten, but about one magnetic run in fifty ended in another state."}}, "run_times": {"relaxation_and_ground_state": ["The learned potential PET-MAD, first guess at the structure, which DFT may not use (14 atoms): 14 s on 4 vCPUs (AMD EPYC).", "Our DFT code, r²SCAN+rVV10 single point, 2 runs (14 atoms): 24 s (12 k-points) and 49 s (16 k-points, spin-polarised) on 4 vCPUs (Intel Xeon).", "Our DFT code, r²SCAN+rVV10 relaxation, 2 runs (14 atoms): 9 s (16 k-points, 5 steps) and 16 s (72 k-points, 2 steps) on 16 vCPUs (Intel Xeon).", "Our DFT code, r²SCAN+rVV10 single point with band energies (14 atoms, 16 k-points, bands at 86 k-points): 28 s on 16 vCPUs (Intel Xeon).", "Our DFT code, r²SCAN+rVV10 single point with band energies (14 atoms, 16 k-points, bands at 7 k-points): 28 s on 4 vCPUs (Intel Xeon).", "Our DFT code, r²SCAN+rVV10+SOC single point with band energies, 2 runs (14 atoms, 12 k-points): 18 s (with a search for the band edges over many further k-points) and 33 s (bands at 13 k-points) on 16 vCPUs (Intel Xeon).", "Together these used 35 vCPU-minutes."]}}